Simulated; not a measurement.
{"formula": "Cu4CdZnSn2S8", "space_group": "P-42m", "property": "spin–orbit splittings at the band edges", "method": {"name": "r²SCAN with spin–orbit coupling", "program": "dft", "known_error": "In our tests on 11 semiconductors with no atom heavier than tellurium, r²SCAN's split-off energies were typically 5% under the measured ones (in Carrier and Wei, arXiv:cond-mat/0403409), while its gaps are usually too narrow, and its spin splittings have had only one test against measurement (Sakano et al., arXiv:1205.3005)."}, "notes": ["The bands, and so the gap, were made self-consistent with spin–orbit coupling, with no atom moved.", "The remaining notes are on the crystal's structure and ground state.", "The ground state's two gaps alone don't show whether spin–orbit coupling has inverted the bands.", "r²SCAN puts Cu's and Ag's filled d levels too high, so such a compound's gap is typically 0.6 to 1.1 eV too narrow, and can close."], "caution": "Some of these results are doubtful; see the notes after them.", "structure": {"cell": {"a": 5.488, "c": 10.895}, "sites": [["Cu", "4m", 0, 0.5, 0.2559], ["Cd", "1a", 0, 0, 0], ["Zn", "1b", 0.5, 0.5, 0.5], ["Sn", "1c", 0, 0, 0.5], ["Sn", "1d", 0.5, 0.5, 0], ["S", "4n", 0.2569, 0.2569, 0.142], ["S", "4n", 0.2558, 0.2558, 0.6303]], "relaxed_in": "r²SCAN", "starting_structure": "a calculated one from the Materials Project"}, "values": {"r²SCAN_gap_without_the_coupling_eV": 0.31, "r²SCAN_gap_with_the_coupling_eV": 0.29, "valence_top_at": "Γ", "conduction_bottom_at": "Γ", "valence_spin_splitting_meV": 0, "valence_spin_splitting_coefficient_α_eV_Å": 0.07, "conduction_spin_splitting_meV": 2, "conduction_spin_splitting_coefficient_α_eV_Å": 0.26}, "ground_state": {"method": "r²SCAN", "program": "dft", "energy_above_hull_meV_per_atom": 10, "magnetic_order": "none"}, "notes_on_the_results": {"notes": ["r²SCAN's gap with the coupling, 0.29 eV, is well under HSE06's with spin–orbit coupling, 1.13, which can make the spin splittings many times too large.", "Without the coupling, the valence edge at Γ has three levels within 77 meV. With it, the second pair of levels there lies 44 meV lower than the first, and the third 106 meV lower. The closest fit to one threefold level has a split-off energy of 54 meV, with the reverse of the coupling's sign in p orbitals. That doesn't count as a value, since unrelated levels can fit an energy so far under their spread by chance.", "Without the coupling, the conduction edge isn't a threefold level that lies clear of the other bands, so it gets no split-off energy.", "Spins at the valence edge: the band's two branches lie within 1 meV of each other. Near Γ they part by 2αk, with a linear coefficient α of 0.07 eV Å across [0 0 1] and next to nothing along it. The two branches carry next to no spin. What they have is about 5% of a full spin, and its share on one axis, 50%, doesn't count.", "Spins at the conduction edge: the band's two branches lie 1.5 meV apart. Near Γ they part by 2αk, with a linear coefficient α of 0.26 eV Å across [0 0 1] and next to nothing along it. The spins turn the opposite way to k as k goes round the point, in Dresselhaus's pattern. Their component along any one axis makes up at most 50% of their squared length, with each direction of k weighted by its splitting squared. By the same measure, Rashba's pattern makes up 0%."]}, "run_times": {"this_property": ["r²SCAN+SOC single point with band energies (16 atoms, 75 k-points, with a search for the band edges over many further k-points): 4.7 min on 16 vCPUs (AMD EPYC)."]}}